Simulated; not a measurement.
{"formula": "K6IBr5", "space_group": "C2/m", "property": "orbital make-up of the electronic states", "method": {"name": "r²SCAN+rVV10, with Löwdin's projections of the states", "program": "our DFT code", "known_error": "In our tests on 61 crystals, our DFT code and VASP agreed within 0.05 eV on a centre and 1 point on a share nine times in ten, but another choice of orbitals often changes a share by 10 to 60% of itself, and typically moves a centre by 0.1 eV, or by 0.3 for an early metal's d and 0.7 for a metal's p."}, "notes": ["Our DFT code projects the states on free atoms' orbitals, made orthogonal by Löwdin's method, and our own script averages over energy, so counts and shares are approximate.", "A shell's centre is the mean energy of the middle 80% of its filled states, over all its element's atoms, and its marks are the means around their 10% and 90% points. Its count includes its share of the bonds, so a formally empty shell has one too.", "Energies are from the valence-band top, and states are counted down to −17 eV. A shell may have gaps between its marks, so its centre is a mean and needn't be a level. Weight in a distant band can pull a mark far out, and the centre too.", "The shares of the highest filled and the lowest empty state are means over any states that are degenerate with them. Those within 0.3 eV can differ, since a flatter band nearby can outweigh that state.", "These states are calculated without spin–orbit coupling, which would split Br 4p and I 5p.", "The remaining notes are on the crystal's structure and ground state.", "The gap of a halide in r²SCAN+rVV10 is typically 25 to 35% too narrow, by our tests.", "With spin–orbit coupling a gap in r²SCAN+rVV10 is usually too narrow, so it needn't be nearer the real one than the gap without."], "caution": "Some of these results are doubtful; see the notes after them.", "values": {"filled_shells": {"K 3p": {"electrons_per_atom": 6.0, "centre_eV": -11.76, "lower_mark_eV": -11.9, "upper_mark_eV": -11.6}, "I 5p": {"electrons_per_atom": 5.7, "centre_eV": -0.23, "lower_mark_eV": -1.0, "upper_mark_eV": -0.1}, "Br 4p": {"electrons_per_atom": 5.8, "centre_eV": -0.78, "lower_mark_eV": -1.2, "upper_mark_eV": -0.5}}, "shares_within_0.3_eV_of_the_valence_band_top_percent": {"I 5p": 76, "Br 4p": 22, "the rest": 2}, "shares_within_0.3_eV_of_the_conduction_band_bottom_percent": {"Br 4p": 2, "I 5p": 1, "the rest": 98}, "shares_of_the_highest_filled_state_percent": {"I 5p": 66, "Br 4p": 33, "the rest": 1}, "shares_of_the_lowest_empty_state_percent": {"the rest": 100}}, "structure": {"cell": {"a": 8.112, "b": 14.046, "c": 8.109, "beta": 109.51}, "sites": [["K", "4i", 0.2597, 0, 0.7445], ["K", "8j", 0.2421, 0.3275, 0.7441], ["I", "2a", 0, 0, 0], ["Br", "2d", 0, 0.5, 0.5], ["Br", "4g", 0, 0.3331, 0], ["Br", "4h", 0, 0.1636, 0.5]], "relaxed_in": "r²SCAN+rVV10", "starting_structure": "a calculated one from the Alexandria database"}, "ground_state": {"method": "r²SCAN+rVV10", "program": "our DFT code", "energy_above_hull_meV_per_atom": 5, "magnetic_order": "none"}, "notes_on_the_results": {"notes": ["The highest energy at which K 3p holds most of the states is −11.54 eV, and the next band begins 1.25 eV above that.", "The rest of the states lies in shells that aren't named, such as most elements' outer s, or in no orbital, as between the atoms. At the conduction-band bottom it is so large that the named shells are a poor description. Most metals' empty p shells aren't projected on, so their neighbours' counts and shares take in part of that weight."]}, "run_times": {"this_property": ["Our DFT code, r²SCAN+rVV10 single point with density of states (12 atoms, 4×4×4 k-mesh, 648-point k-mesh for the density of states): 82 s on 16 vCPUs (Intel Xeon)."]}}